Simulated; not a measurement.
{"material": "amorphous SiO₂/largely crystalline HfO₂ with an oxide layer of 75% Tb and 25% Ca", "family": "dipole layers between amorphous silica and largely crystalline hafnia", "design": {"dopant": "Tb", "codopant": "Ca", "share": 25}, "added_cations_1e14_per_cm2": {"Ca": 1.81, "Tb": 5.44}, "method": "Learned potentials made this structure. NEP89 quenched the two films, and PET-MAD relaxed them, and then, with every mass set to 25 u, melted the middle of the stack at 5000 K, held it at 3200 K for 4.5 ps, cooled it to 1400 K in 9 ps and then to 100 K, and relaxed it. r²SCAN in our DFT code at 500 eV (PAW, Γ point, dipole correction) then relaxed it for up to 12 steps, towards 0.12 eV/Å. Atoms tagged 0 stayed where the potentials put them, and those tagged 2 moved as one body. The undoped stacks' and crystalline oxides' values were calculated beforehand in our DFT code, with the same PAW files. A threshold shift is the vacuum step of a blank, which is the same stack with a layer of HfO₂, less this stack's. The learned potential is poor for open 4f shells, so it melted Y in place of Tb, and only the DFT relaxation tells the two apart. There Tb is trivalent, with its 4f electrons held in the core, so their levels are left out of the gap.", "check_against_measurements": "This method missed its check: for six elements, differences between mean shifts were 0.32 V off, where 0.25 was allowed and predicting no change gives 0.44. That supports a large change's direction, and not its size. The other quantities are unchecked. No measured shift was compared for Ca. No measured shift was compared for Tb.", "limits": "There is no silicon channel, gate metal or fixed charge, and the layer was put at the interface by hand. The potentials have no explicit long-range electrostatics. PET-MAD's energies favour large dipoles more than r²SCAN's do, so it probably exaggerates differences between layers. The slab's free faces can set its gap. The melt's height is fixed by an assumed volume for each oxide, which the added thickness mostly repeats.", "note": "This is one small glass. Its step scatters from glass to glass by 0.6 to 1.2 V, depending on the layer, so only the mean of many is a prediction. A state's shares are as our DFT code divides it among the atoms, and another division would give other shares.", "caution": "Some of these results are doubtful; see the notes after them.", "zero_of_the_shifts": "The blank only adds HfO₂ to HfO₂, which should shift nothing, yet its vacuum step lies 0.26 ± 0.05 V from that of the stack with no layer, for an unknown cause. So the zero of these shifts is unsure by about that much, and those from the blank were mostly more negative than the measured ones.", "threshold_shift_of_all_cells_V": {"mean": -0.544, "standard_error": 0.074, "cells": 127, "mean_from_the_stack_with_no_layer": -0.282}, "r2SCAN": {"vacuum_step_hafnia_less_silica_eV": -0.507, "slab_gap_eV": 4.125, "highest_filled_state_shares": {"Si": 0.0, "O": 0.95, "Hf": 0.04, "Ca": 0.0, "Tb": 0.0}, "lowest_empty_state_shares": {"Si": 0.09, "O": 0.61, "Hf": 0.11, "Ca": 0.02, "Tb": 0.17}, "threshold_shift_V": -1.186, "largest_force_left_eV_per_angstrom": 0.092, "dopants": {"Ca": {"effective_coordination_number": 4.69, "oxygen_bond_angstrom": 2.333, "share_of_its_oxygens_on_Si": 0.8, "share_of_its_oxygens_on_Hf": 0.3}, "Tb": {"effective_coordination_number": 5.6, "oxygen_bond_angstrom": 2.285, "share_of_its_oxygens_on_Si": 0.37, "share_of_its_oxygens_on_Hf": 0.77}}, "Si_O_Si_bridges": 41, "oxygens_on_one_Si": 14, "O_O_bonds": 0}, "structure_from_the_learned_potentials": {"cell_angstrom": [10.5, 10.5, 29.0], "elements": "Si O O O O O Si O O O O O Si Si O Si O O O Si O O O Si O Si Si Si O O Si Si O Si Si Si O O O Si Si O Si O O Si O O O O O Si O Si O O O O Si O Si O Si O O O O O O O O O O O O O O O Hf Hf O O O O O Hf Hf Hf Hf O O O O O O O Hf O Hf Hf O Hf O Hf Hf O O O O O Hf O O O O O O Hf O O O Hf O O Hf Hf O Hf O O Hf O Hf Hf O Hf O O O O O O Hf Hf O O O O Ca Tb Ca O Tb O Tb O Tb O O Tb O Tb O", "tags": "1101111100111111100001001000011101100010000010000010101010100010111001111112221212212121112122112122222122211121121221121211111222122122111222111111111111111111111", "positions_angstrom": [[0.58, 2.223, 11.542], [1.962, 5.991, 12.757], [5.498, 1.942, 7.716], [7.453, 5.085, 16.309], [7.595, 2.486, 13.126], [3.657, 7.429, 10.12], [2.438, 6.751, 9.319], [8.71, 0.747, 14.793], [8.62, 5.064, 6.616], [3.021, 6.167, 7.922], [3.273, 4.092, 11.507], [8.534, 6.12, 11.763], [5.178, 7.826, 10.569], [6.402, 3.447, 12.538], [4.643, 10.158, 14.19], [8.902, 7.155, 12.964], [6.949, 4.078, 11.123], [2.45, 4.68, 5.713], [6.457, 4.384, 7.945], [3.416, 8.642, 6.177], [3.221, 0.674, 7.356], [8.072, 5.77, 9.262], [1.993, 8.897, 6.973], [6.089, 3.212, 6.894], [6.505, 2.438, 16.042], [8.752, 9.887, 7.238], [2.376, 6.126, 6.408], [6.188, 8.374, 7.728], [5.011, 3.895, 5.89], [3.878, 1.838, 9.867], [4.24, 8.791, 13.365], [3.667, 2.53, 11.315], [9.232, 0.253, 5.939], [7.398, 5.61, 10.741], [1.842, 4.911, 11.565], [0.744, 7.982, 7.5], [3.233, 3.182, 7.709], [9.786, 8.64, 7.411], [1.167, 7.727, 9.04], [7.53, 5.58, 7.732], [8.826, 3.444, 6.518], [0.48, 1.343, 7.556], [0.002, 1.269, 5.997], [3.533, 9.895, 5.147], [1.712, 5.574, 10.13], [3.462, 3.5, 6.11], [7.404, 2.807, 6.046], [4.726, 8.61, 7.11], [8.807, 0.345, 8.558], [3.287, 2.171, 5.203], [6.242, 3.828, 18.1], [3.953, 1.818, 8.258], [10.15, 1.589, 12.69], [2.821, 0.724, 5.75], [9.734, 3.197, 14.718], [9.991, 2.781, 5.59], [5.04, 2.428, 12.202], [9.069, 2.975, 8.06], [6.2, 3.965, 16.444], [6.768, 6.92, 7.31], [9.789, 1.638, 8.617], [0.836, 6.633, 6.57], [9.009, 2.033, 13.858], [7.237, 9.408, 7.064], [2.231, 1.729, 11.828], [0.008, 1.833, 10.078], [0.656, 3.826, 11.727], [3.229, 7.18, 5.496], [1.272, 0.677, 5.236], [6.035, 6.495, 10.885], [5.943, 4.64, 13.515], [5.975, 8.564, 9.34], [1.03, 3.015, 17.67], [8.976, 5.323, 20.252], [0.987, 1.808, 19.948], [10.063, 5.331, 23.804], [2.006, 5.337, 23.843], [7.574, 3.589, 22.035], [2.427, 1.714, 18.55], [0.858, 0.082, 23.424], [6.475, 10.379, 17.816], [10.1, 3.581, 21.846], [2.007, 8.831, 23.843], [6.228, 5.356, 20.021], [4.808, 5.343, 23.785], [10.301, 0.065, 19.736], [3.438, 8.836, 22.309], [10.281, 3.526, 19.684], [1.06, 7.75, 13.443], [3.71, 8.85, 20.199], [4.809, 1.842, 23.787], [9.929, 6.439, 14.047], [10.1, 7.083, 21.847], [4.849, 7.088, 21.826], [3.648, 1.809, 20.208], [6.11, 1.821, 19.78], [8.691, 5.339, 22.331], [3.72, 7.259, 18.161], [8.69, 1.839, 22.331], [0.858, 7.084, 23.426], [7.576, 7.091, 22.036], [6.099, 0.091, 23.418], [4.808, 8.84, 23.783], [2.432, 8.835, 18.613], [0.86, 3.583, 23.426], [2.32, 0.083, 22.025], [4.848, 3.586, 21.83], [0.928, 5.229, 19.56], [7.566, 7.637, 13.686], [3.715, 5.339, 20.106], [6.1, 3.59, 23.418], [6.519, 7.076, 18.079], [6.229, 8.843, 19.874], [7.248, 5.341, 23.848], [1.389, 5.215, 16.003], [2.322, 3.586, 22.028], [10.063, 8.839, 23.803], [7.731, 8.783, 18.307], [9.068, 6.848, 18.242], [2.01, 1.832, 23.843], [3.674, 0.054, 18.199], [6.1, 7.091, 23.415], [2.596, 3.024, 14.442], [0.78, 8.45, 15.26], [5.097, 7.091, 19.676], [7.669, 5.362, 18.604], [8.974, 1.799, 20.171], [3.439, 1.836, 22.311], [7.25, 1.842, 23.853], [7.572, 0.092, 22.037], [4.928, 3.607, 19.733], [7.248, 8.842, 23.849], [3.438, 5.338, 22.311], [5.14, 0.042, 19.647], [2.32, 7.086, 22.024], [8.69, 8.842, 22.329], [8.963, 8.821, 20.045], [1.197, 1.112, 15.464], [8.914, 3.708, 18.242], [4.847, 0.089, 21.83], [10.068, 1.833, 23.799], [10.098, 0.079, 21.844], [10.413, 7.027, 19.746], [0.989, 3.243, 15.648], [1.015, 8.813, 20.067], [4.999, 8.743, 11.895], [9.988, 8.282, 12.405], [4.914, 4.84, 15.984], [6.524, 0.299, 15.426], [7.631, 1.856, 18.281], [3.634, 4.967, 14.15], [3.582, 3.381, 18.201], [2.7, 0.879, 14.04], [1.157, 10.45, 18.066], [6.328, 6.447, 14.937], [9.069, 0.12, 18.101], [10.157, 10.191, 16.181], [8.579, 8.586, 16.421], [1.089, 7.362, 17.962], [2.51, 5.377, 18.022], [4.454, 7.404, 14.179], [10.136, 6.793, 16.264], [2.61, 9.086, 13.108]]}, "structure_after_r2SCAN": {"cell_angstrom": [10.5, 10.5, 29.0], "elements": "Si O O O O O Si O O O O O Si Si O Si O O O Si O O O Si O Si Si Si O O Si Si O Si Si Si O O O Si Si O Si O O Si O O O O O Si O Si O O O O Si O Si O Si O O O O O O O O O O O O O O O Hf Hf O O O O O Hf Hf Hf Hf O O O O O O O Hf O Hf Hf O Hf O Hf Hf O O O O O Hf O O O O O O Hf O O O Hf O O Hf Hf O Hf O O Hf O Hf Hf O Hf O O O O O O Hf Hf O O O O Ca Tb Ca O Tb O Tb O Tb O O Tb O Tb O", "tags": "1101111100111111100001001000011101100010000010000010101010100010111001111112221212212121112122112122222122211121121221121211111222122122111222111111111111111111111", "positions_angstrom": [[0.641, 2.056, 11.516], [2.015, 5.804, 12.711], [5.498, 1.942, 7.716], [7.516, 4.558, 16.088], [7.682, 2.228, 12.99], [3.619, 7.368, 10.126], [2.411, 6.686, 9.326], [8.787, 0.436, 14.672], [8.62, 5.064, 6.616], [3.021, 6.167, 7.922], [3.314, 3.934, 11.452], [8.428, 6.051, 11.715], [5.178, 7.654, 10.518], [6.471, 3.228, 12.5], [4.701, 9.773, 14.174], [8.802, 7.002, 12.97], [6.984, 3.904, 11.079], [2.45, 4.68, 5.713], [6.457, 4.384, 7.945], [3.416, 8.642, 6.177], [3.221, 0.674, 7.356], [8.108, 5.694, 9.244], [1.993, 8.897, 6.973], [6.089, 3.212, 6.894], [6.424, 1.974, 15.718], [8.752, 9.887, 7.238], [2.376, 6.126, 6.408], [6.188, 8.374, 7.728], [5.011, 3.895, 5.89], [3.9, 1.727, 9.84], [4.283, 8.419, 13.347], [3.709, 2.376, 11.301], [9.232, 0.253, 5.939], [7.364, 5.449, 10.687], [1.885, 4.747, 11.514], [0.744, 7.982, 7.5], [3.233, 3.182, 7.709], [9.786, 8.64, 7.411], [1.151, 7.674, 9.039], [7.53, 5.58, 7.732], [8.826, 3.444, 6.518], [0.48, 1.343, 7.556], [0.002, 1.269, 5.997], [3.533, 9.895, 5.147], [1.718, 5.457, 10.098], [3.462, 3.5, 6.11], [7.404, 2.807, 6.046], [4.726, 8.61, 7.11], [8.807, 0.345, 8.558], [3.287, 2.171, 5.203], [6.369, 3.264, 17.855], [3.953, 1.818, 8.258], [10.22, 1.343, 12.613], [2.821, 0.724, 5.75], [9.794, 2.888, 14.642], [9.991, 2.781, 5.59], [5.086, 2.213, 12.146], [9.069, 2.975, 8.06], [6.221, 3.488, 16.198], [6.768, 6.92, 7.31], [9.789, 1.638, 8.617], [0.836, 6.633, 6.57], [9.053, 1.751, 13.762], [7.237, 9.408, 7.064], [2.276, 1.544, 11.753], [0.036, 1.771, 10.049], [0.717, 3.655, 11.722], [3.229, 7.18, 5.496], [1.272, 0.677, 5.236], [5.948, 6.253, 10.691], [6.0, 4.344, 13.529], [5.964, 8.49, 9.343], [1.162, 2.554, 17.493], [9.093, 4.766, 19.988], [1.107, 1.26, 19.717], [10.181, 4.766, 23.55], [2.124, 4.772, 23.589], [7.692, 3.024, 21.781], [2.539, 1.169, 18.316], [0.976, -0.483, 23.17], [6.563, 9.859, 17.594], [10.219, 3.016, 21.592], [2.126, 8.266, 23.589], [6.354, 4.848, 19.729], [4.926, 4.778, 23.531], [10.42, -0.475, 19.509], [3.557, 8.271, 22.054], [10.414, 2.994, 19.435], [1.028, 7.516, 13.289], [3.826, 8.295, 19.939], [4.928, 1.277, 23.532], [9.921, 6.165, 13.86], [10.218, 6.518, 21.593], [4.967, 6.523, 21.572], [3.768, 1.233, 19.95], [6.224, 1.274, 19.553], [8.809, 4.774, 22.077], [3.847, 6.749, 17.893], [8.809, 1.274, 22.076], [0.977, 6.519, 23.171], [7.694, 6.526, 21.781], [6.217, -0.474, 23.164], [4.926, 8.275, 23.528], [2.533, 8.298, 18.361], [0.978, 3.018, 23.171], [2.438, -0.482, 21.771], [4.966, 3.021, 21.576], [1.055, 4.694, 19.34], [7.488, 7.413, 13.766], [3.846, 4.793, 19.841], [6.219, 3.025, 23.164], [6.599, 6.574, 17.709], [6.347, 8.28, 19.616], [7.366, 4.776, 23.594], [1.478, 4.769, 15.805], [2.441, 3.021, 21.774], [10.182, 8.274, 23.548], [7.851, 8.281, 18.096], [9.152, 6.34, 18.015], [2.128, 1.267, 23.589], [3.772, -0.493, 17.948], [6.219, 6.526, 23.161], [2.712, 2.699, 14.302], [0.897, 8.007, 15.162], [5.197, 6.554, 19.419], [7.794, 4.815, 18.335], [9.088, 1.256, 19.906], [3.558, 1.27, 22.057], [7.369, 1.277, 23.599], [7.691, -0.473, 21.782], [5.051, 3.052, 19.48], [7.366, 8.277, 23.595], [3.557, 4.773, 22.056], [5.24, -0.504, 19.395], [2.438, 6.521, 21.77], [8.809, 8.276, 22.075], [9.084, 8.274, 19.817], [1.311, 0.7, 15.283], [9.048, 3.183, 17.977], [4.965, -0.476, 21.576], [10.186, 1.268, 23.545], [10.217, -0.486, 21.59], [10.532, 6.481, 19.511], [1.09, 2.815, 15.482], [1.138, 8.276, 19.832], [5.089, 8.461, 11.909], [9.868, 8.188, 12.473], [4.94, 4.477, 15.972], [6.643, -0.198, 15.209], [7.737, 1.334, 18.048], [3.747, 4.719, 14.078], [3.722, 2.8, 17.96], [2.876, 0.57, 13.891], [1.243, 9.922, 17.824], [6.379, 6.32, 15.306], [9.159, -0.441, 17.889], [10.242, 9.742, 15.968], [8.599, 8.086, 16.186], [1.204, 6.81, 17.756], [2.662, 4.832, 17.789], [4.492, 7.054, 14.181], [10.262, 6.268, 16.061], [2.672, 8.756, 13.02]]}, "notes_on_the_results": {"known_limit": "Where our DFT code holds a lanthanide's 4f shell in the core, it uses pslibrary's PAW files with an added f projector. That projector was set by agreement with VASP, so a repeat in VASP isn't wholly independent. "}, "run_times": ["melt and quench of 2 cells with the learned potential PET-MAD, 64 runs (163 atoms): 2,043 to 5,479 s each on 4 vCPUs (AMD EPYC, Intel Xeon).", "r²SCAN relaxation in our DFT code, 127 runs (163 atoms): 131 to 1,026 s each on 16 vCPUs (AMD EPYC, Intel Xeon).", "HSE06 single point in our DFT code, 4 runs (163 atoms): 568 to 912 s each on 16 vCPUs (AMD EPYC, Intel Xeon)."]}